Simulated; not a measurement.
{"formula": "MnPtGa", "space_group": "P6_3/mmc", "property": "surface energy and work function", "of": {"face": "(1 0 -1 0)", "termination": "half a plane of Mn, with PtGa at 1.25 Å beneath it as cut"}, "method": {"name": "r²SCAN on a slab", "program": "dft", "known_error": "In our r²SCAN tests on four faces of Fe and Ni, work functions were 0.25 to 1.0 eV too low, and Fe's mean surface energy matched measurement; other magnets' are untested."}, "notes": ["The slab was started in the crystal's magnetic order, and no other was tried at the face.", "The surface stress is rough: in our test on one face of a metal, it went from 0.8 to 1.9 N/m with the mesh and the thickness.", "The moments are sizes, for each element's outermost atoms, however deep those lie. Each is within a sphere whose radius is about 0.4 of its atom's shortest bond, so a change in that bond at the face changes the value by that alone.", "The cut leaves half of one plane on each side, and a face that ends in a whole plane can have very different values.", "The cut breaks 24.9 Mn–Ga (2.86 Å), 24.9 Mn–Pt (2.86 Å) and 8.3 Pt–Ga (2.50 Å) bonds per nm², for the two new faces together.", "The slab is bare and stoichiometric. A learned potential (PET-OMat) chose its cut and starting positions, from which r²SCAN relaxed it. A reconstruction may have been missed, and no other thickness was tried.", "The values leave out spin–orbit coupling.", "The remaining notes are on the crystal's structure and ground state.", "r²SCAN can give a metal moments that are too large, or that the real one lacks, and can choose the wrong order.", "r²SCAN's large moments on Mn made several metals' volumes over 5% too large in our tests."], "structure": {"cell": {"a": 4.326, "c": 5.577}, "sites": [["Mn", "2a", 0, 0, 0], ["Pt", "2c", "1/3", "2/3", 0.25], ["Ga", "2d", "1/3", "2/3", 0.75]], "relaxed_in": "r²SCAN", "starting_structure": "a measured one from the Crystallography Open Database", "slab": {"atoms": 36, "thickness_A": 11.2, "surface_cell": {"a": 5.58, "b": 8.65, "gamma": 90.0}}}, "values": {"surface_energy_J_per_m2": 1.75, "work_function_eV": 4.31, "tensile_surface_stress_averaged_over_directions_N_per_m": 1.5, "outer_atoms_move_out_from_slab_middle_A": {"Mn": -0.32}, "moment_within_spheres_of_topmost_atoms_μB": {"Mn": 4.1}, "their_moment_within_spheres_in_the_crystal_μB": {"Mn": 4.03}}, "ground_state": {"method": "r²SCAN", "program": "dft", "energy_above_hull_meV_per_atom": 0, "magnetic_order": "ferromagnetic"}, "notes_on_the_results": {"notes": ["Another cut of this face gives 1.74 J/m², as the mean of its two sides."]}, "run_times": {"this_property": ["The learned potential PET-OMat, first guess at the structure, which DFT may not use (6 atoms): 10 s on 4 vCPUs (Intel Xeon).", "The learned potential PET-OMat, screening and relaxations of candidate slabs, 3 runs (at most 96 atoms): from 34 s (1 face) to 3.5 min (13 faces) on 16 vCPUs, summing to 4.7 min.", "r²SCAN relaxation in a fixed cell (12 atoms, 81 k-points, spin-polarised, cell with vacuum, 5 steps): 49 s on 4 vCPUs (Intel Xeon 6975P-C).", "r²SCAN relaxation in a fixed cell (24 atoms, 45 k-points, spin-polarised, cell with vacuum, 5 steps): 5 s on one H100 GPU.", "r²SCAN relaxation in a fixed cell, 4 runs (spin-polarised, cell with vacuum): from 42 s (18 atoms, 63 k-points, 5 steps) to 2.9 min (24 atoms, 81 k-points, 5 steps) on 16 vCPUs (AMD EPYC), summing to 7.8 min.", "r²SCAN single point, 4 runs (spin-polarised): from 21 s (6 atoms, 2,028 k-points) to 4.2 min (6 atoms, 2,184 k-points) on 4 vCPUs, summing to 7.9 min.", "r²SCAN single point, 2 runs (spin-polarised): 4 s (12 atoms, 1,248 k-points) and 5 s (24 atoms, 104 k-points, cell with vacuum) on one H100 GPU.", "r²SCAN single point, 6 runs (spin-polarised): from 54 s (12 atoms, 1,260 k-points) to 3.7 min (24 atoms, 104 k-points, cell with vacuum) on 16 vCPUs (AMD EPYC), summing to 12 min.", "Together these used 7.1 vCPU-hours and 13 s of an H100.", "These runs were for 6 cuts of its faces together."]}}